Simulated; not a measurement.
{"formula": "Cu2HgIn2S5", "space_group": "Cm", "property": "plasma frequency and Fermi velocity", "method": {"name": "r²SCAN", "program": "The DFT code and BoltzTraP2 26.3.1", "known_error": "In our tests on 28 metals, its plasma frequencies missed the measured ones by 13% in the median and were mostly too high, most of all in the magnets Fe and FeSn, at 1.7 and 2.6 times the measured."}, "notes": ["The remaining notes are on the crystal's structure and ground state.", "r²SCAN puts Cu's and Ag's filled d levels too high, so such a compound's gap is typically 0.6 to 1.1 eV too narrow, and can close."], "caution": "Some of these results are doubtful; see the notes after them.", "values": {"plasma_frequency_eV": null, "rms_fermi_velocity_1e5_m_per_s": null, "resistivity_times_mean_free_path_1e-16_ohm_m2": null}, "structure": {"cell": {"a": 20.69, "b": 3.966, "c": 5.594, "beta": 105.41}, "sites": [["Cu", "2a", 0, 0, 0], ["Cu", "2a", 0.1903, 0, 0.1945], ["Hg", "2a", 0.4032, 0, 0.4164], ["In", "2a", 0.595, 0, 0.6058], ["In", "2a", 0.7924, 0, 0.8071], ["S", "2a", 0.0946, 0, 0.3325], ["S", "2a", 0.2858, 0, 0.5265], ["S", "2a", 0.4998, 0, 0.7941], ["S", "2a", 0.694, 0, 0.9823], ["S", "2a", 0.9013, 0, 0.1222]], "relaxed_in": "r²SCAN", "starting_structure": "a calculated one, made by putting other elements into a structure from the Materials Project or the Crystallography Open Database and relaxing it with the learned potential PET-OMat"}, "ground_state": {"method": "r²SCAN", "program": "dft", "energy_above_hull_meV_per_atom": 13, "magnetic_order": "none"}, "notes_on_the_results": {"notes": ["BoltzTraP2 interpolated the bands from 1938 irreducible k-points. The sums over the Fermi surface are at 300 K, without spin–orbit coupling. The plasma frequency is Drude's, unscreened. All electrons are taken to have one mean free path λ, which isn't calculated. Correlations that make electrons heavier are left out. The figures below failed a check, so they are only a guide, and aren't given as values.", "The plasma frequency is 0.22 eV along b, 0.20 at 5° from c and 0.18 at 5° from the normal to the bc plane, with a root mean square of 0.20. The root-mean-square velocity is 3.41 × 10⁵ m/s.", "The resistivity times λ is 3800 × 10⁻¹⁶ Ω m² along b, 5700 at 2° from c and 8700 at 2° from the normal to the bc plane, with a harmonic mean of 5400. A product of over 999 isn't given as a value, since it is only rough, and the k-mesh's noise can make it far too low.", "With under 0.02 states per eV and atom at the Fermi level the sums are unsure, since the k-meshes may miss or misjudge such small pockets of carriers. The valence and conduction bands overlap by next to nothing, if at all, so the number of carriers depends strongly on the temperature.", "These figures aren't quite converged: between the two densest k-meshes that were used, the lowest, the middle and the highest plasma frequency differ by 0.01, 0.01 and 0.00 eV, and their root mean square by 4%.", "A plasma frequency under 0.2 eV may be mostly the k-mesh's noise.", "A check of the slopes at some points suggests that the interpolation makes the plasma frequency about 4% too high."]}, "run_times": {"this_property": ["r²SCAN single point with band energies, 8 runs (10 atoms, 192 k-points): from 12 s (bands at 95 k-points) to 2.5 min (bands at 969 k-points) on 16 vCPUs, summing to 7.4 min.", "BoltzTraP2, band interpolation and Boltzmann transport, 4 runs (10 atoms, 4 bands): from 2 s (95 irreducible k-points) to 12 s (1,938 irreducible k-points) on 4 vCPUs (Intel Xeon), summing to 20 s.", "Together these used 2.0 vCPU-hours."]}}